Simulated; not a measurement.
{"material": "amorphous Si₀.₉Sr₀.₁O₁.₉ on GaN", "family": "amorphous insulators on GaN and silicon carbide", "design": {"channel": "GaN", "host": "Si", "guest": "Sr", "share": 0.1, "nitrogen": 0}, "what": "one cell of amorphous Si₀.₉Sr₀.₁O₁.₉", "formula": "Sr4O76Si36", "method": "Quenched from the melt with the learned potential PET-MAD, which also gave the vibrations, and relaxed with its cell in r²SCAN (our DFT code). The gap with vibrations is from one snapshot, so its difference from the gap at rest is noisy. A gap is at Γ. It passes over one filled level for every 20 anions, and up to as many empty ones that are spread over fewer than ten atoms. The optical permittivity is from r²SCAN in VASP.", "check_against_measurements": {"summary": "Barriers for holes were compared with 18 photoemission values from three groups, mostly of simple oxides on GaN. A change of insulator within one group's values was 0.63 eV off, against 1.03 eV for predicting no change, but among the metal oxides alone it was hardly better than predicting no change. Barriers for electrons failed the same check (1.6 eV off, no better than no change), and oxynitrides, the interface's own dipole and the other properties are unchecked.", "properties": {"barrier for holes": {"bar": "missed, with an error in a change of 0.63 eV, where 0.5 was allowed and predicting no change gives 1.03", "least_change_taken_as_resolved": "0.65 eV"}}, "failed": {"barrier for electrons": "an error in a change of 1.63 eV, against a bar of 0.50 and 1.60 for predicting no change"}}, "known_limit": "Against 12 measured cases on GaN and SiC, ten of this method's conduction edges were within about 0.8 eV, as often high as low. MgO's was about 3 eV too low, and that of an oxide of Al and Ti 1.5 eV too high. So a change in the barrier for electrons between insulators was no better than predicting none.", "caveats": ["By our own rule, a cell is partly crystallised if its cations' strongest Bragg peak is over half a perfect crystal's. Glassy ones have 0.15 to 0.4 of it, and some lie between.", "The hybrid's gaps of these glasses can miss those of real films by about 2 eV either way. Silica's is 9.9 eV against a measured 8.9 (Afanas'ev and Stesmans, 2000), and MgO's barriers on GaN are 2.3 eV for holes and 0.1 for electrons, against a measured 1.2 and 2.8 (Supardan and colleagues, 2019)."], "quench_ps": 13.8, "partly_crystallised": false, "density_g_cm3": 2.412, "optical_permittivity_zz": 2.212, "gap_ev": {"r2scan": 4.58, "hse06": 5.617, "dielectric_dependent_pbe0": 8.354, "dielectric_dependent_pbe0_with_vibrations": 8.044}, "cations": {"Si": {"anions_around": 4.0, "median_bond_angstrom": 1.618}, "Sr": {"anions_around": 5.25, "median_bond_angstrom": 2.687}}, "largest_force_left_ev_angstrom": 0.045, "structure_from_learned_potential": {"lattice_angstrom": [[12.083, 0.0, 0.0], [0.0, 12.083, 0.0], [0.0, 0.0, 12.083]], "sites_fractional": [["O", 0.8376, 0.945, 0.8799], ["O", 0.1939, 0.9798, 0.5462], ["O", 0.8299, 0.6201, 0.485], ["O", 0.3946, 0.2835, 0.6326], ["Si", 0.5377, 0.6298, 0.0391], ["Si", 0.155, 0.864, 0.6041], ["Si", 0.798, 0.491, 0.5008], ["Si", 0.9253, 0.3571, 0.3425], ["O", 0.2984, 0.1303, 0.4053], ["O", 0.0427, 0.6381, 0.4324], ["O", 0.6216, 0.179, 0.609], ["Si", 0.3448, 0.2372, 0.0316], ["O", 0.7494, 0.9429, 0.3947], ["O", 0.2775, 0.5369, 0.164], ["Si", 0.955, 0.1712, 0.7754], ["Si", 0.1618, 0.8726, 0.8565], ["Si", 0.5562, 0.4773, 0.4653], ["O", 0.2845, 0.463, 0.691], ["O", 0.2205, 0.5415, 0.5029], ["Si", 0.3249, 0.7862, 0.0216], ["O", 0.2594, 0.7537, 0.1343], ["Si", 0.9675, 0.2147, 0.1605], ["O", 0.4282, 0.7018, 0.0099], ["Si", 0.3833, 0.159, 0.6854], ["O", 0.7347, 0.9702, 0.1828], ["O", 0.1206, 0.451, 0.0405], ["Si", 0.3057, 0.0299, 0.4897], ["O", 0.703, 0.1067, 0.0028], ["O", 0.4509, 0.765, 0.3037], ["O", 0.8143, 0.8982, 0.6693], ["O", 0.4794, 0.1354, 0.7731], ["O", 0.0734, 0.1864, 0.8345], ["O", 0.6466, 0.6889, 0.9933], ["Si", 0.9284, 0.956, 0.6301], ["O", 0.5486, 0.3754, 0.3816], ["O", 0.2335, 0.6731, 0.3334], ["O", 0.3207, 0.4692, 0.9547], ["O", 0.8501, 0.7343, 0.9254], ["O", 0.2378, 0.7834, 0.9216], ["Si", 0.8786, 0.9811, 0.1596], ["Si", 0.9911, 0.4167, 0.0098], ["Si", 0.7441, 0.9243, 0.7833], ["O", 0.3678, 0.9196, 0.4386], ["Sr", 0.9241, 0.5796, 0.7697], ["O", 0.4651, 0.4768, 0.5658], ["O", 0.367, 0.9561, 0.2266], ["O", 0.731, 0.6039, 0.8], ["O", 0.8931, 0.6284, 0.2777], ["Si", 0.5562, 0.6822, 0.291], ["O", 0.66, 0.2347, 0.8266], ["Si", 0.2487, 0.4484, 0.0657], ["Si", 0.6475, 0.0807, 0.1192], ["Sr", 0.6809, 0.3664, 0.1855], ["O", 0.0339, 0.8426, 0.8881], ["O", 0.3659, 0.914, 0.0207], ["O", 0.6306, 0.1709, 0.2119], ["O", 0.5458, 0.9951, 0.1006], ["O", 0.8604, 0.1836, 0.8663], ["Si", 0.4057, 0.4137, 0.669], ["Si", 0.6716, 0.904, 0.2957], ["O", 0.9617, 0.4373, 0.887], ["Si", 0.1733, 0.5009, 0.6265], ["O", 0.9623, 0.0498, 0.7166], ["Si", 0.9192, 0.6744, 0.402], ["O", 0.8156, 0.4251, 0.3824], ["O", 0.0218, 0.8609, 0.6188], ["O", 0.5532, 0.956, 0.3285], ["O", 0.6725, 0.4786, 0.5352], ["Si", 0.7204, 0.7037, 0.8797], ["O", 0.1054, 0.3844, 0.599], ["O", 0.2885, 0.3273, 0.1183], ["O", 0.559, 0.5961, 0.3925], ["Si", 0.4449, 0.4252, 0.9215], ["Si", 0.981, 0.3423, 0.5809], ["O", 0.0838, 0.6309, 0.1826], ["O", 0.9199, 0.0061, 0.5041], ["Si", 0.8828, 0.9325, 0.401], ["O", 0.3783, 0.1287, 0.1], ["O", 0.9312, 0.9664, 0.2809], ["O", 0.5519, 0.6147, 0.1746], ["O", 0.2535, 0.203, 0.9431], ["Si", 0.1917, 0.1297, 0.8505], ["Si", 0.413, 0.0006, 0.1093], ["Sr", 0.2071, 0.282, 0.3284], ["Si", 0.2144, 0.6497, 0.2039], ["Si", 0.1739, 0.6559, 0.4525], ["Si", 0.6117, 0.1481, 0.7357], ["O", 0.0748, 0.1954, 0.231], ["O", 0.9429, 0.2531, 0.6696], ["O", 0.8881, 0.4418, 0.5882], ["O", 0.3945, 0.0718, 0.5835], ["Si", 0.9112, 0.8527, 0.9418], ["O", 0.6617, 0.7714, 0.2815], ["O", 0.9227, 0.498, 0.1011], ["Si", 0.4298, 0.8952, 0.3258], ["O", 0.4665, 0.425, 0.79], ["O", 0.4499, 0.3003, 0.9758], ["O", 0.1997, 0.8574, 0.7295], ["O", 0.5292, 0.5042, 0.9911], ["O", 0.0155, 0.445, 0.2903], ["Si", 0.9799, 0.5515, 0.2086], ["O", 0.1818, 0.0014, 0.8901], ["O", 0.2619, 0.1404, 0.7376], ["O", 0.6742, 0.8178, 0.8218], ["O", 0.9801, 0.2985, 0.4504], ["Sr", 0.5388, 0.1802, 0.4377], ["O", 0.982, 0.2902, 0.0532], ["O", 0.9025, 0.1031, 0.118], ["Si", 0.745, 0.2192, 0.9299], ["O", 0.912, 0.8049, 0.4149], ["O", 0.1969, 0.764, 0.5267], ["O", 0.8763, 0.278, 0.2462], ["O", 0.6673, 0.0283, 0.7648], ["O", 0.9152, 0.8874, 0.0736], ["O", 0.0988, 0.5908, 0.681], ["O", 0.746, 0.3175, 0.015]]}, "structure_after_r2scan": {"lattice_angstrom": [[12.366, -0.042, 0.399], [-0.042, 12.049, 0.003], [0.399, 0.003, 11.922]], "sites_fractional": [["O", 0.8389, 0.942, 0.875], ["O", 0.1949, 0.9919, 0.5516], ["O", 0.8322, 0.6252, 0.4966], ["O", 0.4054, 0.2788, 0.6302], ["Si", 0.5289, 0.6257, 0.0302], ["Si", 0.1506, 0.873, 0.6026], ["Si", 0.7977, 0.4963, 0.5115], ["Si", 0.9273, 0.3598, 0.3461], ["O", 0.3112, 0.1344, 0.4094], ["O", 0.0431, 0.6337, 0.4433], ["O", 0.6302, 0.1731, 0.6095], ["Si", 0.3346, 0.2314, 0.033], ["O", 0.7468, 0.9207, 0.396], ["O", 0.2727, 0.5366, 0.1617], ["Si", 0.9576, 0.176, 0.7768], ["Si", 0.1588, 0.8698, 0.8571], ["Si", 0.5659, 0.4775, 0.4634], ["O", 0.2812, 0.4506, 0.6827], ["O", 0.2276, 0.5545, 0.5036], ["Si", 0.3285, 0.7891, 0.012], ["O", 0.2627, 0.7558, 0.1287], ["Si", 0.9666, 0.2113, 0.1616], ["O", 0.4285, 0.7027, 0.9952], ["Si", 0.3905, 0.1571, 0.691], ["O", 0.731, 0.9715, 0.1841], ["O", 0.1194, 0.4443, 0.049], ["Si", 0.3117, 0.0337, 0.4952], ["O", 0.7064, 0.1108, 0.0067], ["O", 0.4504, 0.7601, 0.3139], ["O", 0.8134, 0.9038, 0.6646], ["O", 0.4827, 0.1339, 0.7758], ["O", 0.0721, 0.1804, 0.8342], ["O", 0.6428, 0.6761, 0.9846], ["Si", 0.9255, 0.9647, 0.6235], ["O", 0.5705, 0.3722, 0.3826], ["O", 0.2264, 0.6786, 0.3277], ["O", 0.3128, 0.4641, 0.9508], ["O", 0.8453, 0.7316, 0.9211], ["O", 0.2409, 0.7885, 0.9179], ["Si", 0.8719, 0.9811, 0.1557], ["Si", 0.9955, 0.417, 0.0118], ["Si", 0.7447, 0.9249, 0.7846], ["O", 0.3671, 0.9197, 0.4447], ["Sr", 0.9336, 0.5816, 0.7747], ["O", 0.4647, 0.4765, 0.5581], ["O", 0.3736, 0.9488, 0.2291], ["O", 0.7424, 0.6045, 0.7851], ["O", 0.9016, 0.6307, 0.2856], ["Si", 0.5524, 0.6789, 0.2847], ["O", 0.661, 0.2339, 0.8286], ["Si", 0.244, 0.4443, 0.0687], ["Si", 0.6467, 0.0811, 0.1246], ["Sr", 0.6923, 0.3632, 0.1982], ["O", 0.0323, 0.835, 0.8886], ["O", 0.3737, 0.9159, 0.0156], ["O", 0.6301, 0.1685, 0.2224], ["O", 0.5462, 0.9999, 0.1004], ["O", 0.8598, 0.1901, 0.8681], ["Si", 0.4042, 0.4107, 0.6628], ["Si", 0.6703, 0.8961, 0.2962], ["O", 0.9771, 0.4376, 0.8867], ["Si", 0.1785, 0.5064, 0.627], ["O", 0.9565, 0.0595, 0.7086], ["Si", 0.9261, 0.6751, 0.4105], ["O", 0.8211, 0.429, 0.3916], ["O", 0.0201, 0.8732, 0.6169], ["O", 0.5544, 0.9501, 0.3317], ["O", 0.6711, 0.4857, 0.5404], ["Si", 0.7222, 0.6992, 0.8718], ["O", 0.1022, 0.4, 0.5901], ["O", 0.2833, 0.3248, 0.1235], ["O", 0.5673, 0.5917, 0.3843], ["Si", 0.4355, 0.4216, 0.9154], ["Si", 0.9822, 0.3529, 0.5816], ["O", 0.086, 0.6349, 0.1762], ["O", 0.9128, 0.01, 0.4954], ["Si", 0.8779, 0.9271, 0.3989], ["O", 0.3739, 0.1254, 0.1009], ["O", 0.9223, 0.963, 0.2743], ["O", 0.5358, 0.6153, 0.1673], ["O", 0.2368, 0.1957, 0.9593], ["Si", 0.1868, 0.1279, 0.8579], ["Si", 0.4158, 0.9991, 0.1086], ["Sr", 0.1982, 0.2637, 0.3296], ["Si", 0.2124, 0.6522, 0.1986], ["Si", 0.1714, 0.6615, 0.4529], ["Si", 0.615, 0.146, 0.7393], ["O", 0.0719, 0.1871, 0.2234], ["O", 0.9529, 0.264, 0.6756], ["O", 0.8848, 0.4454, 0.5949], ["O", 0.3979, 0.0683, 0.5885], ["Si", 0.907, 0.849, 0.9368], ["O", 0.6569, 0.7664, 0.2671], ["O", 0.9261, 0.5023, 0.1029], ["Si", 0.4323, 0.8916, 0.3299], ["O", 0.4604, 0.4267, 0.7817], ["O", 0.435, 0.294, 0.9641], ["O", 0.1933, 0.8572, 0.7257], ["O", 0.515, 0.5, 0.9838], ["O", 0.0169, 0.4456, 0.2862], ["Si", 0.9843, 0.5541, 0.2079], ["O", 0.1737, 0.9985, 0.8937], ["O", 0.2701, 0.145, 0.7498], ["O", 0.6771, 0.8159, 0.8228], ["O", 0.9826, 0.3031, 0.4518], ["Sr", 0.5444, 0.1789, 0.4406], ["O", 0.9761, 0.291, 0.0548], ["O", 0.899, 0.1041, 0.1167], ["Si", 0.7426, 0.2244, 0.9303], ["O", 0.9243, 0.8066, 0.419], ["O", 0.1895, 0.7751, 0.5191], ["O", 0.8794, 0.2749, 0.2563], ["O", 0.6671, 0.0274, 0.7747], ["O", 0.9059, 0.8852, 0.0691], ["O", 0.1119, 0.5972, 0.693], ["O", 0.7388, 0.3253, 0.0136]]}, "run_times": ["r²SCAN and HSE06 on the channel's crystal in our DFT code (4 atoms): 11 s on 16 vCPUs (Intel Xeon).", "melt, quench and vibrations of the glass with PET-MAD, 6 runs (116 atoms): 1,965 to 3,151 s each on 4 vCPUs (AMD EPYC).", "r²SCAN relaxation of the glass in our DFT code, 6 runs (116 atoms): 172 to 852 s each on 16 vCPUs (AMD EPYC, Intel Xeon).", "levels of the glass in our DFT code, once with HSE06 and twice with dielectric-dependent PBE0, 6 runs (116 atoms): 213 to 547 s each on 16 vCPUs (AMD EPYC, Intel Xeon).", "melt and quench of the insulator on the channel with PET-MAD, 10 runs (296 atoms): 1,206 to 2,821 s each on 16 vCPUs (AMD EPYC).", "r²SCAN relaxation of the stack in our DFT code, 10 runs (386 atoms): 437 to 824 s each on 16 vCPUs (AMD EPYC, Intel Xeon)."]}